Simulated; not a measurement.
{"material": "amorphous SiO₂/largely crystalline HfO₂ with an oxide layer of 50% Nb and 50% Tl", "family": "dipole layers between amorphous silica and largely crystalline hafnia", "design": {"dopant": "Nb", "codopant": "Tl", "share": 50}, "added_cations_1e14_per_cm2": {"Nb": 3.63, "Tl": 3.63}, "method": "Learned potentials made this structure. NEP89 quenched the two films, and PET-MAD relaxed them, and then, with every mass set to 25 u, melted the middle of the stack at 5000 K, held it at 3200 K for 4.5 ps, cooled it to 1400 K in 9 ps and then to 100 K, and relaxed it. r²SCAN at 500 eV (PAW, Γ point, dipole correction) then relaxed it for up to 12 steps, towards 0.12 eV/Å. Atoms tagged 0 stayed where the potentials put them, and those tagged 2 moved as one body. The undoped stacks' and crystalline oxides' values were calculated beforehand in the DFT code, with the same PAW files. A threshold shift is the vacuum step of a blank, which is the same stack with a layer of HfO₂, less this stack's.", "check_against_measurements": "This method missed its check: for six elements, differences between mean shifts were 0.32 V off, where 0.25 was allowed and predicting no change gives 0.44. That supports a large change's direction, and not its size. The other quantities are unchecked. No measured shift was compared for Nb. No measured shift was compared for Tl.", "limits": "There is no silicon channel, gate metal or fixed charge, and the layer was put at the interface by hand. The potentials have no explicit long-range electrostatics. PET-MAD's energies favour large dipoles more than r²SCAN's do, so it probably exaggerates differences between layers. The slab's free faces can set its gap. The melt's height is fixed by an assumed volume for each oxide, which the added thickness mostly repeats.", "note": "This is one small glass. Its step scatters from glass to glass by 0.6 to 1.2 V, depending on the layer, so only the mean of many is a prediction. A state's shares are as the DFT code divides it among the atoms, and another division would give other shares.", "zero_of_the_shifts": "The blank only adds HfO₂ to HfO₂, which should shift nothing, yet its vacuum step lies 0.26 ± 0.05 V from that of the stack with no layer, for an unknown cause. So the zero of these shifts is unsure by about that much, and those from the blank were mostly more negative than the measured ones.", "threshold_shift_of_all_cells_V": {"mean": -0.577, "standard_error": 0.077, "cells": 125, "mean_from_the_stack_with_no_layer": -0.313}, "r2SCAN": {"vacuum_step_hafnia_less_silica_eV": 1.719, "slab_gap_eV": 2.117, "highest_filled_state_shares": {"Si": 0.0, "O": 0.94, "Hf": 0.06, "Tl": 0.0, "Nb": 0.0}, "lowest_empty_state_shares": {"Si": 0.03, "O": 0.35, "Hf": 0.0, "Tl": 0.63, "Nb": 0.0}, "threshold_shift_V": -3.585, "largest_force_left_eV_per_angstrom": 0.091, "dopants": {"Nb": {"effective_coordination_number": 4.45, "oxygen_bond_angstrom": 1.901, "share_of_its_oxygens_on_Si": 0.17, "share_of_its_oxygens_on_Hf": 0.67}, "Tl": {"effective_coordination_number": 3.69, "oxygen_bond_angstrom": 2.706, "share_of_its_oxygens_on_Si": 0.73, "share_of_its_oxygens_on_Hf": 0.27}}, "Si_O_Si_bridges": 44, "oxygens_on_one_Si": 8, "O_O_bonds": 0}, "structure_from_the_learned_potentials": {"cell_angstrom": [10.5, 10.5, 30.0], "elements": "Si O O O O Si O Si O O O O O O O O Si O O O O Si Si O Si Si Si Si O O O O O O O O O Si O O O Si Si O O O Si O Si Si Si Si O O Si O O O O O O O Si Si O O Si Si O Si O O O O O O O Hf O O O O O O Hf Hf Hf Hf Hf Hf Hf O O Hf Hf Hf Hf Hf Hf Hf Hf Hf Hf O O O O O Hf O O O Hf O O Hf O O O O O O O O O O O O O Hf O O Hf O O O O O Hf O O O O O Tl Nb O Nb O Tl O Nb Nb O O O O Tl O O O Tl O O", "tags": "00000110011001011111111110001000100000011011111001110100100101001111111022111212111212111222212111111221221221112122111222122212221122221112211211111111111111111111", "positions_angstrom": [[9.438, 1.567, 7.608], [3.667, 6.087, 7.768], [10.252, 8.343, 5.988], [7.912, 2.169, 7.761], [0.241, 3.894, 8.89], [0.268, 7.58, 12.426], [1.887, 4.882, 16.924], [0.986, 3.529, 7.516], [6.335, 0.138, 7.523], [6.75, 5.661, 11.72], [6.307, 0.358, 11.44], [3.45, 8.221, 9.291], [4.907, 9.695, 5.631], [1.654, 2.171, 10.706], [9.073, 8.654, 8.487], [2.72, 4.06, 12.174], [1.497, 5.086, 12.355], [6.622, 2.997, 11.733], [0.53, 4.498, 13.508], [2.936, 7.681, 16.508], [6.012, 9.985, 13.977], [6.451, 7.089, 11.033], [7.596, 4.274, 11.82], [0.624, 5.169, 10.99], [10.002, 4.851, 9.936], [6.342, 1.71, 7.878], [2.511, 9.424, 8.701], [1.383, 8.343, 6.191], [0.338, 8.992, 13.175], [2.467, 2.821, 7.639], [5.47, 8.047, 7.571], [5.261, 2.635, 7.062], [10.133, 0.802, 14.206], [9.355, 0.16, 6.828], [1.267, 4.969, 6.842], [10.402, 2.577, 6.752], [9.43, 6.233, 9.228], [3.481, 10.419, 6.043], [10.253, 1.352, 9.002], [1.727, 10.239, 9.822], [5.452, 6.641, 9.774], [2.72, 5.62, 6.521], [4.113, 6.614, 16.952], [8.646, 4.179, 10.541], [5.91, 1.965, 9.418], [6.027, 8.28, 12.032], [2.682, 2.402, 11.98], [7.583, 8.795, 6.243], [6.082, 9.27, 6.708], [5.735, 1.812, 11.04], [6.711, 9.742, 12.583], [9.232, 7.734, 9.789], [2.229, 6.995, 5.758], [10.262, 0.465, 11.492], [9.071, 9.065, 6.899], [2.196, 9.582, 5.473], [8.345, 9.757, 12.726], [1.453, 8.596, 7.797], [3.56, 4.339, 5.855], [7.76, 7.741, 10.384], [3.37, 10.364, 7.683], [10.393, 7.984, 10.862], [4.518, 7.212, 8.58], [3.714, 2.834, 6.542], [7.33, 6.258, 18.853], [3.981, 10.469, 16.123], [9.88, 10.327, 12.966], [9.593, 5.2, 13.868], [9.582, 6.618, 13.006], [0.7, 0.936, 10.284], [4.193, 1.983, 11.49], [3.457, 1.497, 5.612], [0.276, 9.826, 22.501], [3.781, 2.052, 22.709], [1.222, 10.33, 16.188], [2.053, 0.741, 20.987], [8.884, 1.092, 17.346], [7.28, 0.58, 24.09], [5.495, 6.064, 20.592], [7.275, 9.826, 22.502], [4.203, 1.141, 19.624], [6.97, 1.067, 19.357], [4.206, 8.962, 18.613], [5.527, 6.987, 24.52], [7.293, 4.869, 20.386], [3.779, 0.578, 24.088], [8.916, 2.117, 19.238], [7.438, 9.946, 20.433], [1.349, 1.731, 15.167], [2.028, 8.417, 22.985], [9.028, 3.17, 23.005], [9.026, 4.544, 24.474], [2.029, 1.73, 24.525], [8.996, 7.403, 19.102], [5.528, 8.417, 22.985], [0.43, 10.137, 20.383], [2.275, 1.967, 19.318], [5.578, 2.484, 19.002], [5.692, 7.511, 19.072], [3.673, 5.045, 20.323], [3.538, 9.836, 20.387], [7.277, 5.836, 24.1], [3.777, 5.837, 24.099], [5.533, 8.898, 20.798], [9.027, 6.986, 24.52], [5.526, 9.791, 24.452], [7.37, 3.554, 18.842], [2.026, 4.544, 24.474], [5.529, 3.168, 23.006], [9.07, 0.632, 20.659], [5.2, 2.674, 16.995], [10.302, 3.807, 18.647], [0.277, 5.836, 24.098], [4.02, 6.249, 18.563], [3.776, 4.576, 22.52], [0.279, 0.58, 24.088], [0.327, 1.383, 19.184], [5.531, 7.408, 16.978], [10.189, 9.141, 18.565], [0.277, 4.578, 22.519], [5.527, 4.545, 24.474], [7.278, 4.578, 22.519], [1.95, 8.671, 20.877], [0.278, 2.055, 22.71], [9.031, 9.789, 24.453], [2.026, 6.986, 24.518], [2.12, 1.524, 13.191], [3.778, 7.3, 22.703], [0.277, 7.3, 22.702], [9.028, 8.415, 22.985], [9.164, 5.962, 20.544], [5.573, 3.5, 20.8], [2.03, 3.169, 23.005], [9.029, 1.729, 24.527], [7.277, 7.299, 22.702], [7.28, 2.054, 22.711], [1.959, 3.41, 20.807], [7.389, 8.748, 18.836], [0.317, 4.78, 20.437], [5.531, 1.729, 24.527], [2.029, 9.791, 24.454], [1.901, 5.915, 20.326], [9.078, 8.615, 20.85], [3.773, 9.825, 22.5], [7.118, 7.413, 15.112], [0.108, 4.706, 16.94], [1.672, 6.715, 12.592], [9.901, 10.099, 16.944], [8.891, 9.01, 16.011], [3.628, 9.391, 13.737], [2.139, 10.276, 18.749], [2.961, 9.501, 17.168], [3.558, 3.542, 16.602], [8.393, 4.295, 13.217], [9.464, 5.443, 15.428], [3.014, 2.996, 14.972], [4.255, 5.288, 16.059], [7.354, 5.206, 7.834], [0.094, 3.061, 15.866], [2.264, 2.15, 17.211], [9.004, 3.407, 20.894], [6.966, 1.501, 15.311], [3.679, 3.621, 18.856], [10.149, 6.341, 17.882]]}, "structure_after_r2SCAN": {"cell_angstrom": [10.5, 10.5, 30.0], "elements": "Si O O O O Si O Si O O O O O O O O Si O O O O Si Si O Si Si Si Si O O O O O O O O O Si O O O Si Si O O O Si O Si Si Si Si O O Si O O O O O O O Si Si O O Si Si O Si O O O O O O O Hf O O O O O O Hf Hf Hf Hf Hf Hf Hf O O Hf Hf Hf Hf Hf Hf Hf Hf Hf Hf O O O O O Hf O O O Hf O O Hf O O O O O O O O O O O O O Hf O O Hf O O O O O Hf O O O O O Tl Nb O Nb O Tl O Nb Nb O O O O Tl O O O Tl O O", "tags": "00000110011001011111111110001000100000011011111001110100100101001111111022111212111212111222212111111221221221112122111222122212221122221112211211111111111111111111", "positions_angstrom": [[9.438, 1.567, 7.608], [3.667, 6.087, 7.768], [10.252, 8.343, 5.988], [7.912, 2.169, 7.761], [0.241, 3.894, 8.89], [0.192, 7.636, 12.426], [1.569, 5.046, 16.893], [0.986, 3.529, 7.516], [6.335, 0.138, 7.523], [6.72, 5.656, 11.68], [6.192, 0.356, 11.381], [3.45, 8.221, 9.291], [4.907, 9.695, 5.631], [1.611, 2.201, 10.694], [9.073, 8.654, 8.487], [2.644, 4.108, 12.175], [1.426, 5.134, 12.395], [6.574, 3.0, 11.69], [0.449, 4.591, 13.556], [2.574, 7.867, 16.391], [5.908, 10.071, 13.936], [6.428, 7.104, 11.038], [7.553, 4.264, 11.781], [0.545, 5.145, 11.03], [9.976, 4.843, 9.931], [6.342, 1.71, 7.878], [2.511, 9.424, 8.701], [1.383, 8.343, 6.191], [0.214, 9.045, 13.183], [2.467, 2.821, 7.639], [5.47, 8.047, 7.571], [5.261, 2.635, 7.062], [9.935, 0.948, 14.078], [9.355, 0.16, 6.828], [1.267, 4.969, 6.842], [10.402, 2.577, 6.752], [9.43, 6.233, 9.228], [3.481, 10.419, 6.043], [10.253, 1.352, 9.002], [1.739, 10.262, 9.809], [5.435, 6.634, 9.771], [2.72, 5.62, 6.521], [3.752, 6.811, 16.856], [8.581, 4.173, 10.47], [5.873, 1.984, 9.397], [5.975, 8.294, 12.005], [2.618, 2.449, 11.989], [7.583, 8.795, 6.243], [6.082, 9.27, 6.708], [5.661, 1.827, 11.022], [6.612, 9.777, 12.564], [9.212, 7.732, 9.789], [2.229, 6.995, 5.758], [10.21, 0.448, 11.439], [9.071, 9.065, 6.899], [2.196, 9.582, 5.473], [8.244, 9.783, 12.635], [1.453, 8.596, 7.797], [3.56, 4.339, 5.855], [7.728, 7.726, 10.348], [3.37, 10.364, 7.683], [10.372, 8.02, 10.844], [4.518, 7.212, 8.58], [3.714, 2.834, 6.542], [6.952, 6.436, 18.758], [3.545, 10.656, 15.955], [9.756, 10.376, 12.923], [9.483, 5.27, 13.836], [9.486, 6.655, 12.924], [0.691, 0.941, 10.289], [4.129, 2.052, 11.458], [3.457, 1.497, 5.612], [-0.111, 10.019, 22.403], [3.393, 2.245, 22.612], [0.834, 10.509, 16.146], [1.658, 0.931, 20.868], [8.429, 1.265, 17.252], [6.892, 0.773, 23.992], [5.113, 6.255, 20.495], [6.888, 10.018, 22.405], [3.806, 1.326, 19.504], [6.582, 1.254, 19.311], [3.85, 9.158, 18.495], [5.14, 7.18, 24.423], [6.919, 5.046, 20.292], [3.391, 0.771, 23.991], [8.541, 2.284, 19.169], [7.06, 10.121, 20.347], [1.09, 1.894, 15.15], [1.64, 8.61, 22.888], [8.641, 3.363, 22.908], [8.639, 4.737, 24.377], [1.642, 1.923, 24.427], [8.616, 7.571, 19.024], [5.141, 8.61, 22.888], [0.051, 10.298, 20.29], [1.875, 2.147, 19.213], [5.206, 2.659, 18.917], [5.322, 7.696, 18.987], [3.306, 5.219, 20.233], [3.163, 10.028, 20.294], [6.89, 6.029, 24.002], [3.39, 6.03, 24.002], [5.153, 9.084, 20.69], [8.64, 7.178, 24.423], [5.139, 9.984, 24.355], [6.999, 3.734, 18.748], [1.638, 4.737, 24.376], [5.141, 3.361, 22.908], [8.699, 0.806, 20.565], [4.886, 2.847, 16.891], [9.984, 3.938, 18.588], [-0.11, 6.029, 24.001], [3.648, 6.435, 18.455], [3.388, 4.769, 22.423], [-0.109, 0.773, 23.991], [-0.067, 1.494, 19.009], [5.174, 7.6, 16.877], [9.82, 9.282, 18.475], [-0.111, 4.771, 22.421], [5.14, 4.738, 24.376], [6.891, 4.771, 22.422], [1.574, 8.861, 20.769], [-0.109, 2.248, 22.612], [8.643, 9.982, 24.356], [1.639, 7.179, 24.421], [2.059, 1.554, 13.179], [3.39, 7.493, 22.606], [-0.111, 7.492, 22.604], [8.641, 8.608, 22.888], [8.784, 6.139, 20.456], [5.178, 3.691, 20.694], [1.642, 3.362, 22.908], [8.641, 1.922, 24.43], [6.89, 7.492, 22.605], [6.892, 2.247, 22.613], [1.584, 3.598, 20.694], [7.02, 8.93, 18.739], [-0.045, 4.983, 20.361], [5.143, 1.922, 24.43], [1.641, 9.984, 24.356], [1.542, 6.104, 20.241], [8.693, 8.793, 20.75], [3.386, 10.018, 22.403], [6.861, 7.499, 15.131], [-0.201, 4.849, 16.907], [1.594, 6.768, 12.579], [9.521, 10.298, 16.898], [8.572, 9.208, 15.906], [3.477, 9.581, 13.687], [1.771, 10.442, 18.649], [2.595, 9.679, 17.083], [3.256, 3.741, 16.533], [8.371, 4.281, 13.151], [9.221, 5.596, 15.355], [2.674, 3.229, 14.897], [3.91, 5.488, 15.955], [7.195, 5.06, 8.138], [-0.223, 3.185, 15.815], [1.963, 2.303, 17.104], [8.619, 3.591, 20.794], [6.746, 1.785, 15.225], [3.32, 3.803, 18.732], [9.796, 6.468, 17.839]]}, "run_times": ["melt and quench of 2 cells with the learned potential PET-MAD, 64 runs (164 atoms): 2,164 to 11,485 s each on 4 vCPUs (AMD EPYC, Intel Xeon).", "r²SCAN relaxation, 126 runs (164 atoms): 118 to 1,470 s each on 16 vCPUs (AMD EPYC, Intel Xeon).", "HSE06 single point, 4 runs (164 atoms): 446 to 1,003 s each on 16 vCPUs (AMD EPYC, Intel Xeon)."]}